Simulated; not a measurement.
{"formula": "Mg3CdTe4", "space_group": "P-4m2", "property": "spin–orbit splittings at the band edges", "method": {"name": "r²SCAN with spin–orbit coupling", "program": "dft", "known_error": "In our tests on 11 semiconductors with no atom heavier than tellurium, r²SCAN's split-off energies were typically 5% under the measured ones (in Carrier and Wei, arXiv:cond-mat/0403409), while its gaps are usually too narrow, and its spin splittings have had only one test against measurement (Sakano et al., arXiv:1205.3005)."}, "notes": ["The bands, and so the gap, were made self-consistent with spin–orbit coupling, with no atom moved.", "The remaining notes are on the crystal's structure and ground state.", "The gap in r²SCAN+rVV10 is typically 20 to 30% too narrow, by our tests.", "With spin–orbit coupling a gap in r²SCAN+rVV10 is usually too narrow, so it needn't be nearer the real one than the gap without."], "structure": {"cell": {"a": 4.57, "c": 12.902}, "sites": [["Mg", "1a", 0, 0, 0], ["Mg", "2f", 0.5, 0.5, 0.2482], ["Cd", "1d", 0, 0, 0.5], ["Te", "2g", 0, 0.5, 0.1242], ["Te", "2g", 0, 0.5, 0.6286]], "relaxed_in": "r²SCAN+rVV10", "starting_structure": "a calculated one, made by putting other elements into a structure from the Materials Project or the Crystallography Open Database and relaxing it with the learned potential PET-OMat"}, "values": {"r²SCAN_gap_without_the_coupling_eV": 2.5, "r²SCAN_gap_with_the_coupling_eV": 2.25, "valence_top_at": "Γ", "conduction_bottom_at": "Γ", "valence_spin_splitting_meV": 0, "valence_spin_splitting_coefficient_α_eV_Å": "under 0.05", "conduction_spin_splitting_meV": 1, "conduction_spin_splitting_coefficient_α_eV_Å": 0.08}, "measured": ["Measured on Mg3CdTe4 (alloy, F-43m): band gap 2.8 eV (film)."], "ground_state": {"method": "r²SCAN+rVV10", "program": "dft", "energy_above_hull_meV_per_atom": 2, "magnetic_order": "none"}, "notes_on_the_results": {"notes": ["Without the coupling, the valence edge at Γ has three levels within 50 meV. With it, the second pair of levels there lies 29 meV lower than the first, and the third 782 meV lower. The closest fit to one threefold level has a split-off energy of 767 meV. That doesn't count as a value, since without the coupling another level lies 756 meV lower, and the coupling here may be strong enough to mingle the two.", "Without the coupling, the conduction edge isn't a threefold level that lies clear of the other bands, so it gets no split-off energy.", "Spins at the valence edge: the band's two branches lie within 1 meV of each other. Near Γ they have no splitting that is linear in k, or one with a coefficient under 0.05 eV Å.", "Spins at the conduction edge: the band's two branches lie within 1 meV of each other. Near Γ they part by 2αk, with a linear coefficient α of 0.08 eV Å across [0 0 1] and next to nothing along it. The spins turn the opposite way to k as k goes round the point, in Dresselhaus's pattern. Their component along any one axis makes up at most 50% of their squared length, with each direction of k weighted by its splitting squared."]}, "run_times": {"this_property": ["r²SCAN single point, 2 runs (8 atoms): 3 s (32 k-points) and 7 s (128 k-points) on 4 vCPUs (AMD EPYC).", "r²SCAN single point with band energies, 2 runs (8 atoms, 32 k-points): 4 s (bands at 3 k-points) and 14 s (bands at 42 k-points) on 4 vCPUs (AMD EPYC).", "r²SCAN+SOC single point with band energies (8 atoms, 32 k-points, with a search for the band edges): 1.7 min on 16 vCPUs (AMD EPYC).", "Together these used 29 vCPU-minutes."]}}